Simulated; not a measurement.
{"formula": "Na2Co2(C2O4)3·2H2O", "space_group": "P2_1/c", "property": "band gap and magnetic moments under pressure", "method": {"name": "r²SCAN+U+rVV10 (U = 2.3 eV on Co), from cells of slightly less and more volume with the shape and atoms relaxed, at 0 K", "program": "dft", "known_error": "In our tests of r²SCAN on nine mostly stiff crystals without moments, the gap's dE/d ln V was on average 1.0 eV from the measured one and its dE/dP 7 meV per GPa, though a soft crystal's error per GPa can be many times that, and those tests say nothing of a magnet's slopes."}, "notes": ["The remaining notes are on the crystal's structure and ground state.", "In our tests on oxides, the gap in r²SCAN with a U missed measured ones by 0.5 eV on average, and was about as often too wide as too narrow.", "r²SCAN+U+rVV10 can choose the wrong magnetic order, or give one to a crystal that really has none."], "values": {"gap_slope_with_pressure_meV_per_GPa": -37.6, "gap_slope_with_log_volume_eV": 1.03, "least_direct_gap_slope_with_log_volume_eV": 1.01, "log_moment_slope_with_log_volume": -0.01, "hydrostatic_bulk_modulus_GPa": 27.4}, "structure": {"cell": {"a": 5.868, "b": 15.486, "c": 6.81, "beta": 99.61}, "sites": [["Na", "4e", 0.0371, 0.1834, 0.1875], ["Co", "4e", 0.2365, 0.1001, 0.7865], ["H", "4e", 0.3334, 0.026, 0.1409], ["H", "4e", 0.4661, 0.117, 0.1513], ["C", "4e", 0.002, 0.5369, 0.0766], ["C", "4e", 0.2918, 0.6503, 0.7116], ["C", "4e", 0.44, 0.7334, 0.7461], ["O", "4e", 0.0771, 0.6607, 0.672], ["O", "4e", 0.1089, 0.1041, 0.4816], ["O", "4e", 0.1145, 0.5251, 0.248], ["O", "4e", 0.3238, 0.0857, 0.0919], ["O", "4e", 0.3484, 0.2246, 0.7639], ["O", "4e", 0.3437, 0.6983, 0.2826], ["O", "4e", 0.4015, 0.5801, 0.726]], "relaxed_in": "r²SCAN+U+rVV10 (U = 2.3 eV on Co)", "starting_structure": "a measured one from the Crystallography Open Database"}, "ground_state": {"method": "r²SCAN+U+rVV10", "program": "dft", "energy_above_hull_meV_per_atom": 76, "band_gap_eV": 3.26, "magnetic_order": "antiferromagnetic"}, "notes_on_the_results": {"notes": ["With 2% less and more volume (steps of 0.02 in ln V), and the shape and atoms relaxed, in the same magnetic order, the pressure changes by +0.56 and −0.53 GPa, which is a bulk modulus of 27.4 GPa. Each 1% of volume changes a by 0.11%, b by 0.12% and c by 0.82%, and the angles too.", "The r²SCAN+U+rVV10 gap changes by −20 meV when squeezed and by +21 meV when stretched, so dE/d ln V is 1.03 eV and dE/dP is −37.6 meV per GPa.", "The least direct gap changes by −19 meV when squeezed and by +21 meV when stretched, so its dE/d ln V is 1.01 eV and its dE/dP is −36.8 meV per GPa.", "The integral of the spin density's size, which is 0.22 μB per atom, changes by +0.02% when squeezed and by −0.01% when stretched, so d ln m/d ln V is −0.01."]}, "run_times": {"this_property": ["r²SCAN+U+rVV10 relaxation in a fixed cell, 7 runs (112 atoms, 40 k-points, spin-polarised): from 11 min (6 steps) to 16 min (3 steps) on 16 vCPUs, summing to 88 min.", "r²SCAN+U+rVV10 single point with band energies, 3 runs (112 atoms, 40 k-points, bands at 41 k-points, spin-polarised): 3.2 to 15 min each on 16 vCPUs, summing to 22 min.", "Together these used 29 vCPU-hours."]}}